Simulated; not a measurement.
{"formula": "PtSn3S8", "space_group": "R-3m", "property": "Bader charges", "method": {"name": "r²SCAN+rVV10, with Bader's analysis of the density", "program": "our DFT code", "known_error": "In our tests on over 100 crystals, our DFT code's and VASP's mean charges of an element differed by 0.01 e in the median, and by about 0.3 e at most, in perchlorates, where our DFT code's match a calculation with all the electrons."}, "notes": ["Sites are numbered by element in the order of the structure's list, and are given only where an element's atoms differ by 0.05 e or more.", "A Bader charge is not an oxidation state: in a salt it's usually smaller, and in an alloy it also counts how the atoms share the space.", "Our own script averages the atoms' charges, and gives any maximum of the density on a bond between two like atoms of a non-metal or metalloid to those atoms.", "The values leave out spin–orbit coupling.", "The remaining notes are on the crystal's structure and ground state.", "The gap in r²SCAN+rVV10 is typically 20 to 30% too narrow, by our tests."], "structure": {"cell": {"a": 7.252, "c": 17.768}, "sites": [["Pt", "3a", 0, 0, 0], ["Sn", "9e", 0.5, 0, 0], ["S", "6c", 0, 0, 0.2502], ["S", "18h", 0.1565, 0.8435, 0.0778]], "relaxed_in": "r²SCAN+rVV10", "starting_structure": "a calculated one from the Alexandria database"}, "values": {"mean_charges_e": {"Pt": 0.57, "Sn": 1.67, "S": -0.7}, "charges_of_unlike_sites_e": {"S1": -0.87, "S2": -0.64}, "mean_basin_volumes_Å3": {"Pt": 15.7, "Sn": 14.4, "S": 26.3}}, "ground_state": {"method": "r²SCAN+rVV10", "program": "our DFT code", "energy_above_hull_meV_per_atom": 15, "magnetic_order": "none"}, "run_times": {"this_property": ["Our DFT code, r²SCAN+rVV10 single point with Bader charges (12 atoms, 5×5×5 k-mesh): 16 s on 4 vCPUs (AMD EPYC)."]}}